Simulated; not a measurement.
{"formula": "LaPdPt2Al2", "space_group": "P-3m1", "property": "plasma frequency and Fermi velocity", "method": {"name": "r²SCAN", "program": "The DFT code and BoltzTraP2 26.3.1", "known_error": "In our tests on 28 metals, its plasma frequencies missed the measured ones by 13% in the median and were mostly too high, most of all in the magnets Fe and FeSn, at 1.7 and 2.6 times the measured."}, "notes": ["BoltzTraP2 interpolated the bands from 558 irreducible k-points. The sums over the Fermi surface are at 300 K, without spin–orbit coupling. The plasma frequency is Drude's, unscreened. All electrons are taken to have one mean free path λ, which isn't calculated. Correlations that make electrons heavier are left out."], "structure": {"cell": {"a": 4.299, "c": 7.03}, "sites": [["La", "1a", 0, 0, 0], ["Pd", "1b", 0, 0, 0.5], ["Pt", "2d", "1/3", "2/3", 0.2821], ["Al", "2d", "1/3", "2/3", 0.6478]], "relaxed_in": "r²SCAN", "starting_structure": "a calculated one from the Alexandria database"}, "values": {"plasma_frequency_eV": 5.0, "rms_fermi_velocity_1e5_m_per_s": 6.2, "resistivity_times_mean_free_path_1e-16_ohm_m2": 13.7, "lowest_plasma_frequency_eV": 3.57, "highest_plasma_frequency_eV": 5.58, "resistivity_times_mean_free_path_along_best_axis_1e-16_ohm_m2": 11.5, "resistivity_times_mean_free_path_along_worst_axis_1e-16_ohm_m2": 22.5}, "ground_state": {"method": "r²SCAN", "program": "dft", "energy_above_hull_meV_per_atom": 0, "magnetic_order": "none"}, "notes_on_the_results": {"notes": ["The plasma frequency is 5.58 eV in the ab plane and 3.57 along c, with a root mean square of 5.00. On their own k-mesh, these sums have 0.47 states per eV and atom at the Fermi level.", "The resistivity times λ is 11.5 × 10⁻¹⁶ Ω m² in the ab plane and 22.5 along c, with a harmonic mean of 13.7."]}, "run_times": {"this_property": ["r²SCAN single point with band energies, 2 runs (6 atoms, 450 k-points): 14 s (bands at 94 k-points) and 20 s (bands at 238 k-points) on 4 vCPUs (AMD EPYC).", "r²SCAN single point with band energies, 3 runs (6 atoms, 450 k-points): from 7 s (bands at 320 k-points) to 16 s (bands at 558 k-points) on 16 vCPUs (AMD EPYC), summing to 33 s.", "BoltzTraP2, band interpolation and Boltzmann transport, 3 runs (6 atoms, 4 bands): from 11 s (94 irreducible k-points) to 14 s (238 irreducible k-points) on 4 vCPUs (AMD EPYC), summing to 36 s.", "Together these used 13 vCPU-minutes."]}}